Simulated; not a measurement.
{"what": "the F 1s, Si 2p and O 1s XPS lines at a defect", "defect": "a vacancy of O", "passivant": "F", "place": "5.6 Å into the amorphous SiO₂ from interface 1, amorphous InGaZnO₄ under amorphous SiO₂", "stack": "amorphous SiO₂ on amorphous InGaZnO₄", "series": ["XPS lines: F at the O vacancy of amorphous SiO₂ in a stack of amorphous SiO₂ on amorphous InGaZnO₄, by its depth at interface 1, amorphous InGaZnO₄ under amorphous SiO₂"], "model": "The clean cell has 245 atoms and is 11.0 × 11.0 Å in the plane. It repeats 14 Å of amorphous InGaZnO₄ and 12 Å of amorphous SiO₂, with no vacuum. The periodic stack has 14 Å of amorphous InGaZnO₄ and 12 Å of amorphous SiO₂, with two abrupt interfaces and no hydrogen. Both glasses were melted and quenched together, with walls to keep their cations from mixing, on the learned potential NEP89, and then annealed on the learned potential PET-MAD, while a restraint kept the layers from polarising along the normal. This one was chosen from 8 that r²SCAN relaxed, by their energies, gaps, built-in fields and odd coordinations. r²SCAN aged it by keeping whichever of 644 local disturbances lowered it, and relaxed its atoms and its period at a fixed area. The disorder of so small a cell leaves a built-in field of about 0.6 V/nm in the amorphous SiO₂, in r²SCAN. It is one model of many possible local structures.", "method": "XPS binding energies by ΔSCF in VASP 6.6.1, with plane waves to 420 eV and PAW potentials, in the screened hybrid HSE06, the meta-GGA r²SCAN and the GGA PBEsol, each self-consistent. A binding energy is the total energy with one core electron taken from one atom, less the ground state's, with the atoms held. The valence electrons relax about the hole. The hole is spherical and has no spin, and the other core electrons are frozen, so there are no multiplets, spin–orbit splittings, satellites or widths. The structures were relaxed beforehand in our DFT code's HSE06. The runs have the one k-point (¼, ¼, ¼). The electron leaves the cell, and the hole's periodic images are removed by this study's own solution of Komsa and Pasquarello's model, with the layers' calculated optical permittivities. That leaves a lone hole at its nearest interface, with the thick layer on each side going on for ever, and with any layer of under 8.5 Å between them as it is. No layer has free carriers. The defect has the lowest form that a search found near its site, from starts that were built by rule or proposed by learned potentials. It's named as it was built, and its bonds show what it became. Only a few of the added and near atoms have a hole. Most near ones were picked for a bond to an added atom or for the largest change of their potential in our DFT code, so they aren't typical. Each charge has the spin that a search for lower electronic states found in our DFT code, and keeps it with the hole. Of the charges that stayed at the defect, those given are up to three that HSE06 has lowest as the Fermi level crosses the upper half of the gap of amorphous InGaZnO₄, with the one at its top, and the neutral one of a bare O vacancy. None under −4 was tried, and those over +4 only for some impurities and added protons. The defect's own images are removed by that model too, with static permittivities, and its cell is lined up with the clean stack at the far atoms. The PAW files are F, Ga_d, In_d, O, Si_GW and Zn. VASP's warning from BRMIX comes once, as a charged cell's run starts from neutral atoms' densities, and is harmless there. Where mixing didn't settle, a run went on by direct minimisation, and any error from FEXCP is that first try's.", "known_errors": "Against measurements, this study's HSE06 values (r²SCAN's at metals) were off on average by 0.32 eV (28.4%) in 55 shifts of atoms at interfaces or defects (with the right sign in 50 of the 51 of 0.3 eV or more), 0.33 eV (12.1%) in 16 shifts between layers (with the right sign in 16 of the 16 of 0.3 eV or more) and 0.42 eV (42% of a typical shift of 1 eV) in 38 lines counted from another element's or from a metal's Fermi level. Our marks are 25% with nine right signs in ten for each of the first two groups, and 0.5 eV for the third. By those, the first misses. Without GeO₂'s values, whose miss led us to change Ge's PAW file, the first group was 0.29 eV (26.6%) off, and the first misses. 49 more measured values have no calculated one. A measured peak's assignment to a bonding is itself often inferred, and some were measured on another shell, as Ga's and Ge's 3d. Of the shifts in the first two groups, Si's 36 were 0.20 eV (10.8%) off; O's 12 were 0.50 eV (32.1%) off. As a test of the frozen core, HSE06's shifts between gas molecules were set against all-electron ΔSCF in PySCF: F 1s was, on average over 9 shifts, 0.05 eV (3%) off, mostly too large; Si 2p was, on average over 5 shifts, 0.26 eV (12%) too large; O 1s was, on average over 15 shifts, 0.02 eV (1%) off. In r²SCAN, a cell of twice the area moved six shifts in three clean stacks by up to 0.04 eV (4% of a shift of 1 eV), and a 4 × 4 mesh of k-points by up to 0.01. A shift between two layers includes this model's interface dipole. Its error can only be judged from the band offsets, which have the functional's own error too. In our DFT code's HSE06 its barrier for holes from amorphous InGaZnO₄ into amorphous SiO₂, as a mean over its interfaces, is 0.81 eV (51%) under one laboratory's measurement. Over this study's defects the size checks average 0.02, 0.03 and 0.07 eV at charges 0, ±1 and ±2 (about 9, 3 and 6% of the initial-state changes), though far-reaching forms have none. At ±3 and ±4, where few have one, the correction for the defect's images averages 0.4 eV (25%). No higher charge has one, so those are the least sure. ", "conventions": "A shift is positive where the binding energy is higher, and counts from a layer's mean line in the clean stack: Si 2p from that of the amorphous SiO₂ and O 1s from that of the amorphous InGaZnO₄. A mean line is that of the layer's regular inner atoms, with their mean initial state and the mean screening of up to three of them. A shift's initial-state part is that of the core's Kohn–Sham level in the ground state, and its final-state part is the rest, which comes from how the hole is screened. Each binding energy is calculated as a difference from the same line in a gas, and put on an absolute scale by the measured F 1s at 694.23 eV in HF (as given in Huang, J. Chem. Theory Comput., 20, 7990, 2024), Si 2p at 107.3 eV in SiH₄ (as given in Ozaki, arXiv:1607.05544, 2016) and O 1s at 539.9 eV in H₂O (as given in Huang, J. Chem. Theory Comput., 20, 7990, 2024). A shift uses no measured value. The valence edge of amorphous InGaZnO₄ is its bulk's, at the layer's middle in the clean stack, in each functional's own bands, and a crystal's includes spin–orbit coupling. Its distance from this cell's last filled level is our DFT code's, with r²SCAN's for PBEsol. A measurement from the Fermi level is higher by that level's height over the edge. An IAO charge is an atom's charge in our DFT code's intrinsic atomic orbitals, in HSE06, without the hole. Atoms keep their numbers in the clean stack. A depth counts from the plane that divides two layers, which an interface's own atoms can lie on either side of. Interface 1 is amorphous InGaZnO₄ under amorphous SiO₂. Interface 2 is amorphous InGaZnO₄ over amorphous SiO₂. Added atoms follow the last. A change is an atom's binding energy with the defect, less its own in the clean stack. Places in Å count from the defect's centre, with z across the layers. In the model of the images the defect is three Gaussian charges of either sign, at that centre and 4 Å above and below it, which add up to its own and are fitted to the far atoms' levels.", "mean_lines_of_the_clean_stack": [{"line": "O 1s", "layer": "amorphous InGaZnO₄", "inner_atoms": 48, "of_which_a_hole_counts_in_the_mean": 3, "shift_eV": "the zero", "O 1s binding energy from the valence edge of amorphous InGaZnO₄, eV": {"HSE06": 527.8, "r²SCAN": 528.65, "PBEsol": 529.04}, "standard_deviation_of_their_initial_state_shifts_in_PBEsol_eV": 0.29, "slope_of_the_layer's_initial_state_shifts_along_z_in_PBEsol_eV_per_nm": -0.1, "part of the line that is screening by the other layers, in the continuum model, eV": 0.04}, {"line": "Si 2p", "layer": "amorphous SiO₂", "inner_atoms": 19, "of_which_a_hole_counts_in_the_mean": 3, "shift_eV": "the zero", "Si 2p binding energy from the valence edge of amorphous InGaZnO₄, eV": {"HSE06": 100.33, "r²SCAN": 101.15, "PBEsol": 101.21}, "standard_deviation_of_their_initial_state_shifts_in_PBEsol_eV": 0.23, "slope_of_the_layer's_initial_state_shifts_along_z_in_PBEsol_eV_per_nm": 0.53, "part of the line that is screening by the other layers, in the continuum model, eV": -0.11}, {"line": "O 1s", "layer": "amorphous SiO₂", "inner_atoms": 37, "of_which_a_hole_counts_in_the_mean": 3, "shift_eV": {"HSE06": 1.6, "r²SCAN": 1.64, "PBEsol": 1.53}, "O 1s binding energy from the valence edge of amorphous InGaZnO₄, eV": {"HSE06": 529.41, "r²SCAN": 530.29, "PBEsol": 530.57}, "standard_deviation_of_their_initial_state_shifts_in_PBEsol_eV": 0.22, "slope_of_the_layer's_initial_state_shifts_along_z_in_PBEsol_eV_per_nm": 0.53, "part of the line that is screening by the other layers, in the continuum model, eV": -0.09}], "the_same_atoms_in_the_clean_stack": [{"atom": "Si171", "place": "4.1 Å into the amorphous SiO₂ from interface 1", "bonds_angstrom": {"O190": 1.598, "O182": 1.615, "O238": 1.626, "O86": 1.632}, "iao_charge": 1.85, "Si 2p shift, eV": {"HSE06": -0.29, "r²SCAN": -0.29, "PBEsol": -0.27}, "parts_of_PBEsol's_shift_eV": {"initial_state": -0.21, "final_state": -0.06}}, {"atom": "Si142", "place": "5.6 Å into the amorphous SiO₂ from interface 2", "bonds_angstrom": {"O238": 1.598, "O84": 1.604, "O110": 1.614, "O139": 1.622}, "iao_charge": 1.84, "Si 2p shift, eV": {"HSE06": -0.11, "r²SCAN": -0.11, "PBEsol": -0.11}, "parts_of_PBEsol's_shift_eV": {"initial_state": -0.09, "final_state": -0.02}}, {"atom": "O127", "place": "0.9 Å into the amorphous SiO₂ from interface 1", "bonds_angstrom": {"Si157": 1.592, "In30": 2.078}, "bond_angles_degrees": [100], "iao_charge": -0.91, "O 1s shift, eV": {"HSE06": -0.76, "r²SCAN": -0.73, "PBEsol": -0.76}, "parts_of_PBEsol's_shift_eV": {"initial_state": -1.6, "final_state": 0.84}}], "with_the_defect": [{"charge": "+1", "net_spin_moment_mu_B": 0, "Fermi levels at which our DFT code's HSE06 has it lowest of the charges that stayed at the defect, in eV over the valence edge of amorphous InGaZnO₄ where that layer comes nearest, in a gap of 2.62 eV": [0.0, 2.62], "place": "5.7 Å into the amorphous SiO₂ from interface 1", "new_bonds_angstrom": {"In28–O212": 2.3, "O127–Si171": 1.63, "Si142–F246": 1.57}, "broken_bonds_angstrom": {"In28–O223": 2.95, "In30–O127": 3.25}, "atoms_with_a_hole": [{"atom": "F246", "which": "added", "place": "5.7 Å into the amorphous SiO₂ from interface 1", "bonds_angstrom": {"Si142": 1.566}, "iao_charge": -0.53, "F 1s binding energy from the valence edge of amorphous InGaZnO₄, eV": {"HSE06": 684.06, "r²SCAN": 684.97, "PBEsol": 685.16}}, {"atom": "Si171", "which": "3.0 Å from the defect's centre", "place": "2.9 Å into the amorphous SiO₂ from interface 1", "bonds_angstrom": {"O190": 1.583, "O182": 1.609, "O127": 1.628, "O86": 1.631}, "iao_charge": 1.84, "parts_of_PBEsol's_shift_eV": {"initial_state": 0.22, "final_state": -0.1}, "change_eV": {"r²SCAN": 0.42, "PBEsol": 0.39}, "parts_of_PBEsol's_change_eV": {"initial_state": 0.42, "final_state": -0.03}}, {"atom": "Si142", "which": "bonded to the added F", "place": "5.6 Å into the amorphous SiO₂ from interface 2", "bonds_angstrom": {"F246": 1.566, "O84": 1.6, "O110": 1.605, "O139": 1.61}, "iao_charge": 1.91, "Si 2p shift, eV": {"HSE06": 0.61, "r²SCAN": 0.6, "PBEsol": 0.56}, "parts_of_PBEsol's_shift_eV": {"initial_state": 0.41, "final_state": 0.15}, "change_eV": {"HSE06": 0.72, "r²SCAN": 0.71, "PBEsol": 0.67}, "parts_of_PBEsol's_change_eV": {"initial_state": 0.5, "final_state": 0.17}}, {"atom": "O127", "which": "4.6 Å from the defect's centre", "place": "1.3 Å into the amorphous SiO₂ from interface 1", "bonds_angstrom": {"Si157": 1.604, "Si171": 1.628}, "bond_angles_degrees": [158], "iao_charge": -0.92, "O 1s shift, eV": {"HSE06": 1.74, "r²SCAN": 1.77, "PBEsol": 1.6}, "parts_of_PBEsol's_shift_eV": {"initial_state": 0.03, "final_state": 1.57}, "change_eV": {"HSE06": 2.5, "r²SCAN": 2.49, "PBEsol": 2.36}, "parts_of_PBEsol's_change_eV": {"initial_state": 1.64, "final_state": 0.72}}], "near_atoms_angstrom": {"F246": [0.11, 0.07], "Si142": [-0.7, 0.72, 1.24], "O84": [-2.27, 0.68, 0.91], "O110": [-0.42, 2.57], "O139": [-0.31, 2.27, 1.42], "O190": [-1.02, 0.57, -2.52], "O86": [0.8, -1.5, -2.33], "Si171": [-0.69, -0.96, -2.73], "O182": [-1.75, -1.83, -1.87], "O101": [-0.96, 2.83, -1.46], "Si162": [-1.84, 1.94, -2.5], "Si163": [0.72, -0.77, 3.52], "O186": [2.15, -0.19, 3.05], "O206": [1.05, -3.63, -0.76], "O236": [3.7, 0.87, 1.18], "Si148": [1.05, -3.11, -2.27], "Si173": [-3.59, 1.32, 1.57], "O112": [-3.34, 1.73, -1.92], "Si145": [-0.47, 3.3, 2.65], "O127": [-0.84, -1.19, -4.33]}, "PBEsol's initial-state changes of the near atoms' lines, with no hole, eV": {"Si142 2p": 0.5, "O84 1s": 0.4, "O139 1s": 0.37, "O190 1s": 0.54, "O86 1s": 0.5, "Si171 2p": 0.42, "O182 1s": 0.38, "O101 1s": 0.38, "Si162 2p": 0.41, "Si163 2p": 0.33, "O186 1s": 0.27, "O206 1s": 0.44, "O236 1s": 0.25, "Si173 2p": 0.35, "O112 1s": 0.34, "Si145 2p": 0.27}}], "agreement_of_the_functionals_on_the_changes": {"margin": 0.1, "all methods": {"on_each_atom's_sign": {"agree": 3, "disagree": 0}, "on_each_pair's_order": {"agree": 3, "disagree": 0}}, "r²SCAN against HSE06": {"on_each_atom's_sign": {"agree": 3, "disagree": 0}, "on_each_pair's_order": {"agree": 3, "disagree": 0}, "mean_difference": -0.01, "mean_absolute_difference_as_percent_of_the_mean_size": 0.8, "mean_absolute_difference_in_changes_between_atoms_as_percent_of_their_mean_size": 0.0}, "PBEsol against HSE06": {"on_each_atom's_sign": {"agree": 3, "disagree": 0}, "on_each_pair's_order": {"agree": 3, "disagree": 0}, "mean_difference": -0.0767, "mean_absolute_difference_as_percent_of_the_mean_size": 6.3, "mean_absolute_difference_in_changes_between_atoms_as_percent_of_their_mean_size": 4.8}}, "median minutes for one hole on 32 CPUs, with each functional starting from the last one's orbitals": {"PBEsol": 5.9, "r²SCAN": 6.8, "HSE06": 64.8}, "run_times": ["single points of the ground state in VASP, in PBEsol, then r²SCAN, then HSE06, 2 runs (245 atoms): 4,713 to 5,964 s each on 32 vCPUs (Intel Xeon).", "single points with a core hole in VASP, in PBEsol, then r²SCAN, then HSE06, 16 runs (245 atoms): 3,836 to 8,041 s each on 32 vCPUs (AMD EPYC, Intel Xeon)."]}